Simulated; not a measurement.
{"formula": "BaYCuTe2Se", "space_group": "Cmcm", "property": "point defect", "of": {"defect": "Fe on Cu's site"}, "method": {"name": "DD-RSH-CAM supercell at one k-point, with the atoms held where r²SCAN+rVV10 left them after a search in PBEsol, and corrected for its size", "program": "VASP 6.6.1, with our DFT code for the band gap and the permittivities, and pydefect 0.10.1 for the correction", "known_error": "Only four levels of V to Ni in semiconductors were checked, which were 0.5 eV from measured ones on average and up to 1.2."}, "notes": ["Charges from +3 to −1 were calculated, in a supercell of 48 atoms whose images lie 9.8 Å apart. There, at one mean-value k-point, away from Γ, VASP relaxed 27 defect structures with PBEsol, and then, with r²SCAN+rVV10, the best at each charge that the defect held. A relaxation stops, often at its first step in the second functional, once it is predicted to gain under 4 meV more in the first or 8 meV in the second, and that gain is counted. One that runs out of steps may have up to 50 meV left. The size correction (after Kumagai and Oba) uses a static permittivity of 13.5 to 15.3 by axis.", "Where Fe has a partly filled d or f shell, its levels are less sure, since its structures and spins come from semilocal functionals, and a hybrid too can misplace such a shell.", "Only the nearest neighbours are listed, so longer bonds may be left out.", "The remaining notes are on the crystal's structure and ground state.", "r²SCAN+rVV10 puts Cu's and Ag's filled d levels too high, so such a compound's gap is typically 0.6 to 1.1 eV too narrow, and can close.", "With spin–orbit coupling a gap in r²SCAN+rVV10 is usually too narrow, so it needn't be nearer the real one than the gap without."], "caution": "Some of these results are doubtful; see the notes after them.", "structure": {"cell": {"a": 4.327, "b": 14.663, "c": 10.849}, "sites": [["Ba", "4c", 0, 0.2693, 0.25], ["Y", "4a", 0, 0, 0], ["Cu", "4c", 0, 0.5293, 0.25], ["Te", "8f", 0, 0.3595, 0.5609], ["Se", "4c", 0, 0.9383, 0.25]], "relaxed_in": "r²SCAN+rVV10", "starting_structure": "a calculated one from the Open Quantum Materials Database"}, "values": {"host_band_gap_eV": 1.5, "stable_charges": [1, 0], "further_charges_may_be_stable": true, "transition_levels": [{"charges": "+1/0", "above_valence_band_eV": null, "below_conduction_band_eV": null}]}, "ground_state": {"method": "r²SCAN+rVV10", "program": "our DFT code", "energy_above_hull_meV_per_atom": 0, "magnetic_order": "none"}, "notes_on_the_results": {"notes": ["VASP then ran DD-RSH-CAM on four of the defect's structures and on the perfect cell, with the atoms held. Those are the states that were stable in r²SCAN or might become so, with any other spin that lay lowest in PBEsol but that neither of the two could hold, and the hybrid hasn't tested any other charge. The valence-band top is the perfect cell's highest level, moved by r²SCAN's step from its k-point to the true top, and the gap of 1.5 eV is DD-RSH-CAM's by our DFT code. These values leave out spin–orbit coupling, which narrows the ground state's gap by 0.14 eV. DD-RSH-CAM's share of exact exchange falls from 100% at short range to 13% at long range, which is the inverse of the crystal's electronic permittivity, and is half way between at 0.4 Å. In our tests DD-RSH-CAM gives Cu₂O its measured gap, but makes those of CuCl, CuBr and CuI 0.5 to 0.8 eV too wide.", "As the Fermi level rises through the gap, the defect's charge goes from +1 to 0. (+1/0) isn't settled: at a charge of 0, a further electron may well be held like the one before it, but this method can't show by how much. It isn't known whether the defect can turn negative.", "Counting from the valence-band top, the study from r²SCAN+rVV10's energies, in HSE06's gap of 1.3 eV, has (+1/0) at 0.73 eV. That puts (+1/0) 0.54 eV below HSE06's conduction-band bottom.", "At a charge of +1, with four unpaired electrons and 98% of the atoms' spin on one Fe, it has 2 Se at 2.50 Å and 2 Te at 2.68 Å, where Cu had 2 Se at 2.54 Å and 2 Te at 2.62 Å.", "In DD-RSH-CAM some of the charge is in a band at a charge of +3, so that state is left out.", "These further numbers aren't settled. By DD-RSH-CAM's own states, at +3, +2, +1 and 0, (+1/0) lies 0.68 eV inside the conduction band."]}, "run_times": {"this_property": ["Our DFT code, r²SCAN DFPT permittivity and Born charges with their ground state (12 atoms, 80 k-points, 240-point k-mesh for the density and further k-points of its own for the field's response): 2.0 min on 16 vCPUs (AMD EPYC).", "Our DFT code, RPA@r²SCAN dielectric matrix at one q-point with its ground state (12 atoms, 3 k-points, 1,436 empty bands, 150 eV screening cutoff): 53 s on 16 vCPUs (Intel Xeon).", "Our DFT code, DD-RSH-CAM single point (12 atoms, 60 k-points): 2.2 min on 16 vCPUs (Intel Xeon).", "Our DFT code, DD-RSH-CAM's screened stand-in single point with band energies (12 atoms, 60 k-points, bands at 2 k-points): 6.1 min on 16 vCPUs (Intel Xeon).", "Our DFT code, r²SCAN single point, 2 runs (12 atoms): 13 s (48 k-points) and 18 s (120 k-points) on 4 vCPUs (AMD EPYC).", "Our DFT code, r²SCAN single point with band energies (12 atoms, 80 k-points, bands at 71 k-points): 13 s on 16 vCPUs (AMD EPYC).", "Our DFT code, r²SCAN single point with band energies (12 atoms, 80 k-points, bands at 15 k-points): 19 s on 4 vCPUs (AMD EPYC).", "Our DFT code, HSE06 single point with band energies (12 atoms, 60 k-points, bands at 2 k-points): 3.5 min on 16 vCPUs (Intel Xeon).", "Our DFT code, HSE06 single point (12 atoms, 60 k-points): 2.0 min on 16 vCPUs (Intel Xeon).", "Our DFT code, r²SCAN single point with band energies (12 atoms, 81 k-points, bands at 4 k-points): 17 s on 4 vCPUs (Intel Xeon).", "Our DFT code, r²SCAN DFPT Γ-point phonons, permittivity and Born charges with their ground state (12 atoms, 80 k-points, 240-point k-mesh for the density and further k-points of its own for the field's response): 2.9 min on 16 vCPUs (Intel Xeon).", "pydefect, finite-size charge corrections, 31 runs: 2 to 3 s each on 4 vCPUs (AMD EPYC), summing to 71 s.", "Its runs, timed or not, include those on the perfect crystal, and the semilocal search for the defect's structures."]}}